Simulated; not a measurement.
{"formula": "Ba2Pt3SbO12", "space_group": "R-3m", "property": "band gap", "method": {"name": "HSE06, without phonons or spin–orbit coupling", "program": "dft", "known_error": "In our tests HSE06 and r²SCAN disagreed on which magnets are half-metals, as on Co₂MnSi and Co₂FeSi, and we have no test of one spin's gap against measurement."}, "notes": ["HSE06 exaggerates a metal's splitting of the spins, and can make a half-metal of one that really has no such gap, or no moments.", "The calculation keeps the crystal's symmetry, so it could miss a gap that needs orbitals or charges to order, or atoms to pair.", "Spin–orbit coupling, which is left out, can open a gap in a partly filled 4d or 5d shell.", "The remaining notes are on the crystal's structure and ground state.", "Without a U, r²SCAN can turn an insulating oxide or halide with moments into a metal.", "The magnetic orders were compared without spin–orbit coupling, which is strong on Pt, and can change which is lowest.", "r²SCAN can give a metal moments that are too large, or that the real one lacks, and can choose the wrong order."], "values": {"band_gap_eV": 0.0, "gap_of_one_spin_eV": 3.28, "sizes_of_the_largest_moments_within_atomic_spheres_μB": {"Pt": 0.29, "O": 0.28}}, "structure": {"cell": {"a": 7.027, "c": 17.727}, "sites": [["Ba", "6c", 0, 0, 0.3751], ["Pt", "9d", 0.5, 0, 0.5], ["Sb", "3a", 0, 0, 0], ["O", "18h", 0.1407, 0.8593, 0.1919], ["O", "18h", 0.1406, 0.8594, 0.9439]], "relaxed_in": "r²SCAN", "starting_structure": "a calculated one from the Alexandria database"}, "ground_state": {"method": "r²SCAN", "program": "dft", "energy_above_hull_meV_per_atom": 78, "band_gap_eV": 0.0, "band_gap_with_spin_orbit_eV": 0.0, "magnetic_order": "ferromagnetic"}, "notes_on_the_results": {"notes": ["The bands touch, cross or nearly do, so any gap is under 0.05 eV.", "The band edges aren't followed once the gap has closed, so how far the bands overlap or have crossed is unknown.", "It is a half-metal in HSE06: the majority spin has a gap of 3.28 eV, with the Fermi level about 0.3 eV above the gap's lower edge.", "In r²SCAN it is a half-metal too.", "The remaining notes are on the crystal's structure and ground state.", "Spin–orbit coupling takes the ground state's density of states at the Fermi level from 0.28 to 0.36 per eV per atom."]}, "run_times": {"this_property": ["HSE06 single point with band energies (18 atoms, 4×4×4 k-mesh, bands at 7 k-points, spin-polarised): 1.7 min on 16 vCPUs (AMD EPYC).", "PBEsol+U single point (18 atoms, 2×2×2 k-mesh, spin-polarised): 12 s on 4 vCPUs (AMD EPYC).", "HSE06 single point (18 atoms, 4×4×4 k-mesh, spin-polarised): 44 s on 16 vCPUs (AMD EPYC).", "Together these used 40 vCPU-minutes."]}}